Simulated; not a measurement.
{"material": "amorphous SiO₂/largely crystalline HfO₂ with an oxide layer of P, at 3.6×10¹⁴ cations/cm²", "family": "thinner and thicker dipole layers between amorphous silica and largely crystalline hafnia", "design": {"dopant": "P", "codopant": null, "share": 50, "cations": 4}, "added_cations_1e14_per_cm2": {"P": 3.63}, "method": "Learned potentials made this structure. NEP89 quenched the two films, and PET-MAD relaxed them, and then, with every mass set to 25 u, melted the middle of the stack at 5000 K, held it at 3200 K for 4.5 ps, cooled it to 1400 K in 9 ps and then to 100 K, and relaxed it. r²SCAN at 500 eV (PAW, Γ point, dipole correction) then relaxed it for up to 12 steps, towards 0.12 eV/Å. Atoms tagged 0 stayed where the potentials put them, and those tagged 2 moved as one body. The undoped stacks' and crystalline oxides' values were calculated beforehand in the DFT code, with the same PAW files. A threshold shift is the vacuum step of a blank, which is the same stack with a layer of HfO₂, less this stack's. In trials with P alone, at eight cations a cell, no chain of bonds joined the silica to the hafnia in 3 of 16 cells. The shift of such a cell is that of two separate faces with the oxide between them, and not of a bonded gate stack. The blank's layer has as many cations as this one. What HSE06 adds to the blank is taken from a blank with eight. No cell was tested for whether bonds still join the silica to the hafnia.", "check_against_measurements": "At this dose the method failed its check. With La, Al and Y, mean shifts from the blank were 0.165 V off, where predicting no shift gives 0.166, though the three came out in the measured order. From the stack with no layer, which wasn't the check's zero, they were 0.05 V off. The measured values were interpolated or scaled from other doses, and the other elements and quantities are unchecked at this one. No measured shift was compared for P.", "limits": "There is no silicon channel, gate metal or fixed charge, and the layer was put at the interface by hand. The potentials have no explicit long-range electrostatics. PET-MAD's energies favour large dipoles more than r²SCAN's do, so it probably exaggerates differences between layers. The slab's free faces can set its gap. The melt's height is fixed by an assumed volume for each oxide, which the added thickness mostly repeats.", "note": "This is one small glass. Its step scatters from glass to glass by 0.6 to 1.2 V, depending on the layer, so only the mean of many is a prediction. A state's shares are as the DFT code divides it among the atoms, and another division would give other shares.", "zero_of_the_shifts": "The blank only adds HfO₂ to HfO₂, which should shift nothing, yet its vacuum step lies 0.21 ± 0.05 V from that of the stack with no layer, for an unknown cause. So the zero of these shifts is unsure by about that much, and those from the blank were mostly more negative than the measured ones.", "threshold_shift_of_all_cells_V": {"mean": -0.43, "standard_error": 0.091, "cells": 123, "mean_from_the_stack_with_no_layer": -0.207}, "r2SCAN": {"vacuum_step_hafnia_less_silica_eV": -0.543, "slab_gap_eV": 4.225, "highest_filled_state_shares": {"O": 0.96, "Si": 0.0, "Hf": 0.04, "P": 0.0}, "lowest_empty_state_shares": {"O": 0.4, "Si": 0.0, "Hf": 0.6, "P": 0.0}, "threshold_shift_V": -0.879, "largest_force_left_eV_per_angstrom": 0.082, "dopants": {"P": {"effective_coordination_number": 3.95, "oxygen_bond_angstrom": 1.538, "share_of_its_oxygens_on_Si": 0.07, "share_of_its_oxygens_on_Hf": 0.87}}, "Si_O_Si_bridges": 47, "oxygens_on_one_Si": 2, "O_O_bonds": 0}, "HSE06_on_that_structure": {"vacuum_step_hafnia_less_silica_eV": -0.615, "slab_gap_eV": 5.298}, "structure_from_the_learned_potentials": {"cell_angstrom": [10.5, 10.5, 29.0], "elements": "O Si Si Si O O O Si O O O O O O O Si O O Si Si O O Si O O Si O O Si O Si O Si O Si O O O Si O O O O O Si Si O O O Si O O O O Si O O Si O O O O O Si O Si O Si Si Si O O O O Hf O O O Hf Hf O Hf O Hf Hf O O Hf O O O O Hf O O O O Hf Hf O O O Hf O O Hf O O O O Hf O Hf Hf O O Hf Hf Hf O O O O O O O O O Hf O O Hf Hf Hf Hf O O O O Hf O O O O O O P O O O O O O P P O O P", "tags": "00010101100101010011101101110001011110000001000010010101011110101100010112121211111222221212111212222222112122211212121121221211112122121122211111111111111111", "positions_angstrom": [[7.743, 0.365, 5.833], [9.655, 6.299, 8.452], [7.18, 1.645, 6.708], [8.466, 6.704, 11.342], [1.966, 5.513, 6.035], [2.873, 4.021, 9.984], [10.245, 7.582, 7.667], [2.68, 9.498, 10.515], [2.526, 0.579, 10.913], [6.762, 8.245, 5.639], [7.498, 1.3, 8.286], [10.42, 0.444, 11.143], [8.402, 5.485, 7.802], [5.963, 9.643, 12.657], [0.429, 5.288, 8.374], [10.037, 0.392, 12.726], [3.124, 0.401, 7.06], [3.268, 7.054, 7.798], [1.693, 8.695, 13.024], [3.431, 5.242, 10.887], [7.133, 5.78, 11.547], [9.973, 4.476, 6.082], [5.782, 5.736, 12.496], [6.184, 5.255, 13.959], [5.882, 6.712, 7.626], [0.814, 5.976, 12.593], [8.04, 8.159, 11.873], [7.249, 10.16, 10.395], [1.796, 0.036, 7.93], [5.55, 1.588, 6.509], [4.544, 6.226, 8.384], [1.594, 8.667, 11.405], [3.195, 3.532, 8.476], [9.016, 6.788, 9.831], [0.911, 2.983, 12.893], [10.314, 1.879, 13.358], [0.618, 4.51, 13.266], [1.057, 1.199, 8.824], [6.973, 10.341, 8.835], [4.412, 6.795, 5.5], [4.245, 4.676, 8.002], [9.366, 8.758, 5.648], [4.045, 2.17, 8.585], [4.572, 4.768, 11.946], [7.913, 9.271, 6.228], [8.308, 4.665, 6.404], [7.144, 5.593, 5.601], [2.264, 9.379, 8.975], [4.478, 3.127, 14.869], [2.872, 6.86, 6.22], [5.365, 10.351, 8.477], [4.311, 6.309, 9.985], [7.734, 9.245, 7.877], [4.155, 9.016, 10.918], [6.051, 6.814, 6.014], [1.089, 2.721, 11.293], [7.751, 3.126, 6.378], [7.413, 9.633, 11.92], [1.215, 7.238, 13.576], [3.27, 9.018, 13.368], [2.083, 5.86, 11.567], [1.903, 3.441, 7.464], [9.807, 6.245, 12.108], [0.908, 4.65, 6.941], [5.081, 7.202, 12.613], [4.631, 8.726, 12.458], [0.64, 10.018, 6.959], [0.274, 8.526, 6.467], [4.538, 0.976, 7.627], [1.136, 1.304, 10.472], [1.712, 7.989, 5.83], [8.471, 0.036, 12.76], [9.898, 4.246, 16.083], [2.187, 5.789, 21.679], [5.994, 1.931, 15.644], [10.16, 2.294, 21.473], [6.188, 7.419, 19.932], [2.188, 9.29, 21.682], [6.819, 2.246, 18.633], [5.056, 5.601, 19.392], [3.885, 4.34, 18.231], [10.49, 5.95, 19.181], [8.976, 2.434, 18.334], [3.654, 9.288, 23.08], [6.318, 0.545, 21.978], [7.433, 2.296, 21.68], [4.905, 5.794, 21.495], [6.318, 7.543, 21.978], [6.24, 3.927, 19.768], [4.948, 0.542, 23.452], [1.895, 5.763, 17.659], [7.764, 4.045, 23.496], [9.028, 9.804, 19.683], [7.047, 8.787, 18.021], [7.481, 0.587, 19.766], [7.43, 9.295, 21.683], [1.958, 9.407, 16.854], [3.653, 2.288, 23.08], [8.91, 2.293, 23.06], [10.202, 7.544, 23.427], [7.762, 0.546, 23.495], [10.159, 5.792, 21.472], [3.652, 5.788, 23.077], [4.905, 9.294, 21.496], [1.0, 7.609, 19.753], [8.85, 2.447, 16.171], [2.505, 7.538, 23.496], [5.017, 1.612, 17.769], [2.506, 4.038, 23.495], [4.949, 7.54, 23.453], [1.074, 0.538, 21.96], [6.878, 3.42, 16.914], [10.489, 9.76, 16.161], [1.073, 4.038, 21.958], [3.27, 9.914, 19.091], [2.505, 0.538, 23.5], [0.179, 2.325, 19.28], [8.91, 5.792, 23.06], [2.439, 8.293, 18.505], [0.755, 4.206, 19.81], [10.204, 4.04, 23.428], [8.611, 7.482, 19.38], [10.201, 0.543, 23.428], [4.949, 4.042, 23.454], [9.713, 9.561, 17.907], [4.906, 2.295, 21.497], [1.85, 2.021, 18.309], [5.608, 0.061, 15.262], [3.17, 0.783, 17.694], [3.889, 7.057, 18.789], [2.188, 2.287, 21.682], [6.133, 5.915, 15.79], [1.073, 7.539, 21.958], [8.909, 9.293, 23.06], [7.034, 9.465, 16.043], [7.432, 5.794, 21.681], [8.955, 5.071, 18.204], [0.23, 0.446, 19.901], [7.763, 7.543, 23.494], [6.318, 4.044, 21.978], [10.158, 9.293, 21.473], [7.455, 0.921, 16.909], [10.245, 6.691, 17.078], [7.628, 2.284, 14.644], [6.071, 7.78, 15.552], [4.063, 5.746, 16.22], [3.03, 2.768, 15.109], [2.874, 1.4, 15.715], [2.422, 3.863, 16.096], [10.345, 1.163, 16.054], [8.803, 9.237, 15.264], [6.591, 6.257, 17.99], [0.59, 9.842, 13.554], [9.315, 5.516, 16.739], [7.184, 7.478, 18.768], [8.159, 5.981, 15.881], [2.299, 2.75, 13.751], [3.064, 4.991, 17.097]]}, "structure_after_r2SCAN": {"cell_angstrom": [10.5, 10.5, 29.0], "elements": "O Si Si Si O O O Si O O O O O O O Si O O Si Si O O Si O O Si O O Si O Si O Si O Si O O O Si O O O O O Si Si O O O Si O O O O Si O O Si O O O O O Si O Si O Si Si Si O O O O Hf O O O Hf Hf O Hf O Hf Hf O O Hf O O O O Hf O O O O Hf Hf O O O Hf O O Hf O O O O Hf O Hf Hf O O Hf Hf Hf O O O O O O O O O Hf O O Hf Hf Hf Hf O O O O Hf O O O O O O P O O O O O O P P O O P", "tags": "00010101100101010011101101110001011110000001000010010101011110101100010112121211111222221212111212222222112122211212121121221211112122121122211111111111111111", "positions_angstrom": [[7.743, 0.365, 5.833], [9.655, 6.299, 8.452], [7.18, 1.645, 6.708], [8.563, 6.6, 11.388], [1.966, 5.513, 6.035], [2.865, 4.006, 9.977], [10.245, 7.582, 7.667], [2.734, 9.423, 10.506], [2.584, 0.503, 10.905], [6.762, 8.245, 5.639], [7.498, 1.3, 8.286], [10.489, 0.367, 11.152], [8.402, 5.485, 7.802], [6.032, 9.541, 12.605], [0.429, 5.288, 8.374], [10.12, 0.273, 12.741], [3.124, 0.401, 7.06], [3.268, 7.054, 7.798], [1.774, 8.572, 13.002], [3.491, 5.189, 10.885], [7.248, 5.661, 11.607], [9.973, 4.476, 6.082], [5.86, 5.6, 12.499], [6.168, 4.991, 13.933], [5.882, 6.712, 7.626], [0.908, 5.846, 12.656], [8.122, 8.068, 11.854], [7.306, 10.113, 10.381], [1.796, 0.036, 7.93], [5.55, 1.588, 6.509], [4.544, 6.226, 8.384], [1.671, 8.551, 11.382], [3.195, 3.532, 8.476], [9.08, 6.719, 9.869], [1.006, 2.832, 12.975], [10.376, 1.748, 13.412], [0.79, 4.379, 13.352], [1.057, 1.199, 8.824], [6.973, 10.341, 8.835], [4.412, 6.795, 5.5], [4.245, 4.676, 8.002], [9.366, 8.758, 5.648], [4.045, 2.17, 8.585], [4.674, 4.665, 11.858], [7.913, 9.271, 6.228], [8.308, 4.665, 6.404], [7.144, 5.593, 5.601], [2.264, 9.379, 8.975], [4.553, 2.63, 14.983], [2.872, 6.86, 6.22], [5.365, 10.351, 8.477], [4.317, 6.295, 9.981], [7.734, 9.245, 7.877], [4.211, 8.917, 10.891], [6.051, 6.814, 6.014], [1.177, 2.628, 11.364], [7.751, 3.126, 6.378], [7.492, 9.543, 11.898], [1.283, 7.136, 13.612], [3.351, 8.882, 13.337], [2.183, 5.786, 11.642], [1.903, 3.441, 7.464], [9.903, 6.098, 12.143], [0.908, 4.65, 6.941], [5.192, 7.086, 12.612], [4.712, 8.606, 12.425], [0.64, 10.018, 6.959], [0.274, 8.526, 6.467], [4.538, 0.976, 7.627], [1.19, 1.244, 10.489], [1.712, 7.989, 5.83], [8.56, -0.097, 12.761], [9.961, 3.622, 16.102], [2.207, 5.122, 21.753], [5.989, 1.286, 15.734], [10.18, 1.627, 21.546], [6.238, 6.762, 20.008], [2.208, 8.623, 21.756], [6.814, 1.582, 18.708], [5.096, 4.952, 19.477], [3.864, 3.709, 18.358], [10.483, 5.292, 19.292], [9.006, 1.774, 18.4], [3.673, 8.622, 23.153], [6.338, -0.121, 22.051], [7.453, 1.63, 21.754], [4.925, 5.128, 21.569], [6.338, 6.877, 22.052], [6.258, 3.272, 19.845], [4.968, -0.124, 23.526], [1.92, 5.194, 17.738], [7.784, 3.379, 23.57], [9.048, 9.14, 19.738], [7.138, 8.143, 18.141], [7.503, -0.076, 19.833], [7.45, 8.628, 21.756], [1.969, 8.776, 16.829], [3.673, 1.621, 23.153], [8.93, 1.627, 23.134], [10.222, 6.877, 23.501], [7.782, -0.12, 23.569], [10.179, 5.126, 21.546], [3.672, 5.122, 23.151], [4.925, 8.627, 21.57], [1.037, 6.943, 19.798], [8.867, 1.844, 16.248], [2.525, 6.871, 23.57], [5.015, 0.934, 17.805], [2.525, 3.372, 23.569], [4.969, 6.873, 23.526], [1.094, -0.128, 22.034], [6.885, 2.767, 17.022], [10.48, 9.121, 16.182], [1.093, 3.372, 22.031], [3.259, 9.211, 19.049], [2.525, -0.128, 23.574], [0.2, 1.656, 19.347], [8.93, 5.126, 23.134], [2.443, 7.573, 18.478], [0.771, 3.54, 19.879], [10.224, 3.374, 23.502], [8.664, 6.79, 19.465], [10.221, -0.123, 23.502], [4.969, 3.376, 23.528], [9.724, 8.949, 17.935], [4.926, 1.629, 21.57], [1.826, 1.282, 18.314], [5.659, -0.592, 15.311], [3.159, 0.082, 17.659], [3.932, 6.414, 18.874], [2.208, 1.621, 21.756], [6.16, 5.31, 15.852], [1.093, 6.873, 22.032], [8.929, 8.626, 23.134], [7.092, 8.855, 16.144], [7.452, 5.127, 21.754], [9.028, 4.408, 18.222], [0.224, -0.216, 19.973], [7.783, 6.876, 23.568], [6.338, 3.378, 22.052], [10.178, 8.627, 21.546], [7.465, 0.286, 16.984], [10.253, 6.092, 17.089], [7.617, 1.705, 14.744], [6.069, 7.176, 15.796], [4.108, 5.133, 16.351], [3.094, 2.275, 15.174], [2.928, 0.864, 15.672], [2.454, 3.284, 16.221], [10.309, 0.52, 16.031], [8.809, 8.593, 15.261], [6.654, 5.599, 18.068], [0.657, 9.692, 13.509], [9.371, 4.886, 16.764], [7.236, 6.812, 18.85], [8.181, 5.29, 15.916], [2.367, 2.445, 13.822], [3.094, 4.396, 17.218]]}, "run_times": ["melt and quench of 2 cells with the learned potential PET-MAD, 64 runs (158 atoms): 2,179 to 6,415 s each on 4 vCPUs (AMD EPYC, Intel Xeon).", "r²SCAN relaxation, 128 runs (158 atoms): 103 to 735 s each on 16 vCPUs (AMD EPYC, Intel Xeon).", "HSE06 single point, 4 runs (158 atoms): 361 to 470 s each on 16 vCPUs (AMD EPYC)."]}